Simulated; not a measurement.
{"formula": "BaZn2Ga", "space_group": "R-3m", "property": "optical response and colour of a metal", "method": {"name": "r²SCAN", "program": "dft", "known_error": "In our tests on 21 metals, its reflectance near 633 nm missed the measured one by 4 percentage points in the median, but by 19 to 28 in copper, TiN and AuAl₂, and in an earlier test by 38 in VN."}, "notes": ["The spectrum is that of independent particles, without local fields or spin–orbit coupling. The free electrons' damping isn't calculated, but taken as 0.1 eV. The transitions between bands are smeared by 0.1 eV, and their lifetimes, which would smooth peaks and dips, are left out.", "A reflectance is a flat surface's at normal incidence, and the colour is that of its mirror reflection in daylight. They and ε are means over polarisations. The film is free-standing and has that mean ε, and the sunlight is AM1.5G. The sphere is far smaller than the wavelength, and a value for a range is a mean over photon energy. The dip is the lowest clear local minimum from 390 to 750 nm, and its place is only rough.", "The lowest plasmon is taken as the first energy at which ε₁ rises through zero with an ε₂ under 2, or under 5 if that zero is sharp. The strongest peak of energy loss can lie far higher. Over 8 eV ε₁ often grazes zero, so the plasmon can be many eV wide, and another zero could have counted. Its energy hasn't been tested against measurement."], "structure": {"cell": {"a": 4.376, "c": 17.793}, "sites": [["Ba", "3a", 0, 0, 0], ["Zn", "6c", 0, 0, 0.1989], ["Ga", "3b", 0, 0, 0.5]], "relaxed_in": "r²SCAN", "starting_structure": "a calculated one from the Alexandria database"}, "values": {"unscreened_plasma_energy_of_free_electrons_eV": 5.0, "least_unscreened_plasma_energy_over_polarisations_eV": 3.46, "polarisation_of_plasmon_and_onset": "across c", "lowest_plasmon_eV": 10.02, "interband_onset_eV": null, "reflectance_percent": {"450 nm": 46, "550 nm": 52, "633 nm": 49, "650 nm": 51}, "permittivity_at_633_nm": {"ε1": -3.2, "ε2": 13}, "dip_in_reflectance": {"wavelength_nm": 460, "reflectance_percent": 46}, "interband_ε2": {"0.5 eV": 48, "0.75 eV": 31, "1 eV": 20, "1.25 eV": 16, "1.5 eV": 17, "2 eV": 13, "3 eV": 12, "5 eV": 5.2}, "plasmonic_quality_−ε1/ε2_at_633_nm": 0.25, "colour_CIELAB": {"L*": 77, "a*": -5, "b*": 3, "C*": 6}, "sunlight_absorbed_by_an_opaque_piece_percent": 42, "daylight_through_a_10_nm_film_percent": 30, "width_of_hyperbolic_range_eV": 0.0, "absorption_of_a_small_sphere_in_water_um2_per_um3": {"400 to 700 nm": 16, "700 to 1350 nm": 8.1}, "mean_interband_ε2_from_800_to_2500_nm": 25}, "ground_state": {"method": "r²SCAN", "program": "dft", "energy_above_hull_meV_per_atom": 101, "magnetic_order": "none"}, "notes_on_the_results": {"notes": ["The free electrons' plasma energy is 5.00 eV (5.6 across c and 3.5 along c). The plasmon is given for light polarised across c, where the crystal conducts best. With the transitions between bands, the lowest plasmon lies at 10.02 eV, where that polarisation's ε₁ rises through zero and ε₂, with the free electrons' part, is 0.49.", "Up to 8 eV, the mean ε₂ of the transitions between bands has a local peak of 12 at 3.0 eV. For light polarised across c, the ε₂ of the transitions between bands is already over 1 at 0.3 eV, the lowest energy that is looked at, so no onset is given. A clear window, in which it stays under 1 just above the plasmon, is looked for only where the plasmon lies under 5 eV.", "At 633 nm, by axis, ε is −6.9 + 17i across c and 4.2 + 6.0i along c. Depending on the polarisation, it reflects 60% across c and 27% along c, a contrast of 33 points.", "The absorption of a small sphere of it in water has no strong, clear peak between 0.5 and 5 eV, but rises to 137 μm² per μm³ by 5 eV. The sphere's plasmon needs ε₁ near −3.5 and a small ε₂.", "From 1.26 eV to 4.55 eV, ε₁ is negative for one polarisation and positive for another. But to count as hyperbolic it has to be larger in size than ε₂ in both, and no such range is 0.05 eV wide. Within that stretch it comes nearest at 2.48 eV, where ε is −10 + 13i across c and 6.1 + 6.5i along c."]}, "run_times": {"this_property": ["r²SCAN single point with independent-particle optics (4 atoms, 700 k-points, 175-point k-mesh for the optics, 57 bands, k·p interpolation between the k-points): 21 s on 4 vCPUs (Intel Xeon)."]}}